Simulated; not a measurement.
{"formula": "Mg9Si5", "space_group": "R32", "property": "spin–orbit splittings at the band edges", "method": {"name": "r²SCAN with spin–orbit coupling", "program": "dft", "known_error": "In our tests on 11 semiconductors with no atom heavier than tellurium, r²SCAN's split-off energies were typically 5% under the measured ones (in Carrier and Wei, arXiv:cond-mat/0403409), while its gaps are usually too narrow, and its spin splittings have had only one test against measurement (Sakano et al., arXiv:1205.3005)."}, "notes": ["The bands, and so the gap, were made self-consistent with spin–orbit coupling, with no atom moved.", "Coordinates of k are in the reciprocal axes of the conventional cell."], "caution": "The crystal's structure or ground state is in some doubt; see the notes after the results.", "structure": {"cell": {"a": 7.152, "c": 36.812}, "sites": [["Mg", "9d", 0.2566, 0, 0], ["Mg", "9e", 0.7477, 0, 0.5], ["Mg", "18f", 0.0153, 0.2694, 0.8892], ["Mg", "18f", 0.0155, 0.607, 0.0543], ["Si", "6c", 0, 0, 0.0557], ["Si", "6c", 0, 0, 0.1665], ["Si", "6c", 0, 0, 0.2335], ["Si", "6c", 0, 0, 0.3314], ["Si", "6c", 0, 0, 0.4423]], "relaxed_in": "r²SCAN", "starting_structure": "a calculated one from the Open Quantum Materials Database"}, "values": {"r²SCAN_gap_without_the_coupling_eV": 0.18, "r²SCAN_gap_with_the_coupling_eV": 0.18, "valence_top_at": "near k = (0, 0, 1.06)", "conduction_bottom_at": "near k = (0, 0.33, 0.92)", "valence_spin_splitting_meV": 0, "conduction_spin_splitting_meV": 1}, "ground_state": {"method": "r²SCAN", "program": "dft", "energy_above_hull_meV_per_atom": 81, "magnetic_order": "none"}, "notes_on_the_results": {"notes": ["Without the coupling, neither edge is a threefold level that lies clear of the other bands, so no split-off energy is given.", "Spins at the valence edge: the band's two branches lie within 1 meV of each other. The edge lies 0.075 Å⁻¹ from the zone-boundary point k = (0, 0, 1.5), where time reversal makes them meet, and 83 meV higher than the band there. That is more than the splitting, so the edge has been moved by something else, and no linear coefficient describes it.", "Spins at the conduction edge: the band's two branches lie 1.1 meV apart. The edge lies 0.170 Å⁻¹ from the zone-boundary point k = (0, 0.5, 1), where time reversal makes them meet, and 154 meV lower than the band there. That is more than the splitting, so the edge has been moved by something else, and no linear coefficient describes it.", "The remaining notes are on the crystal's structure and ground state.", "Another structure of this formula, one from the Materials Project in space group P6_3/m, lies 12 meV per atom below the crystal.", "In r²SCAN, a gap as narrow as this crystal's is often half the real one, or less."]}, "run_times": {"this_property": ["r²SCAN+SOC single point with band energies (28 atoms, 32 k-points, with a search for the band edges over many further k-points): 91 s on 16 vCPUs (AMD EPYC)."]}}